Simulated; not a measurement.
{"formula": "MnGe2", "space_group": "I4/mcm", "property": "magnetocrystalline anisotropy and orbital moments", "method": {"name": "r²SCAN with spin–orbit coupling, in the projected form, by second variation, summed by tetrahedra", "program": "dft", "known_error": "On 20 ferromagnetic metals in our tests, given their measured structures and orders, it had the measured easy direction for 16 and the anisotropy constant within a factor of two for 10, but another order can reverse its sign. r²SCAN has no unique form for spins that can tilt. On 60 random magnets with small cells, in the DFT code but with smearing, older PAW data and coarser k-meshes, the spin–orbit part in its multicollinear form, which we trust less, differed from the projected form's by a median of 21%, and had the other sign for 6. In the projected form, second variation came within 10% of self-consistent runs for 56 of the 58 of those that had both."}, "notes": ["The anisotropy is for 0 K, and includes the dipolar energy. We haven't tested the orbital moments against measurements.", "The remaining notes are on the crystal's structure and ground state.", "r²SCAN can give a metal moments that are too large, or that the real one lacks, and can choose the wrong order."], "caution": "The crystal's structure or ground state is in some doubt; see the notes after the results.", "values": {"anisotropy_constant_MJ_per_m3": 0.36, "anisotropy_energy_meV_per_magnetic_atom": 0.1, "easy_axis": "[1 −1 0]", "hard_axis": "c", "direction_is_clear_of_the_k_point_error": true, "orbital_moments_μB": {"spins along [1 −1 0]": {"Mn": 0.021, "Ge": -0.002}, "spins along [110]": {"Mn": 0.017, "Ge": -0.001}}}, "structure": {"cell": {"a": 6.015, "c": 5.041}, "sites": [["Mn", "4a", 0, 0, 0.25], ["Ge", "8h", 0.1551, 0.6551, 0]], "relaxed_in": "r²SCAN", "starting_structure": "a calculated one from the Materials Project"}, "ground_state": {"method": "r²SCAN", "program": "dft", "energy_above_hull_meV_per_atom": 172, "magnetic_order": "antiferromagnetic"}, "notes_on_the_results": {"notes": ["In the calculated order, spins are parallel out to 2.52 Å, and opposed in half of the Mn–Mn pairs at 4.25 Å and in half at 4.94 Å. The real crystal's pattern can be another.", "Spin–orbit coupling is added to the collinear state by second variation. In r²SCAN the spin moments within atomic spheres are Mn ±2.70; Ge ±0.12 and 0.00 μB.", "The easiest direction is [1 −1 0]. Spins along [110] cost 0.103 meV per magnetic atom more, and along c, the hardest, 0.134. The barrier between the first two is K = 0.362 MJ/m³, to within about 0.019 from the k-points and how they are summed. The order has less symmetry than the crystal, and this is for the domain whose spins are reversed by the shortest step along [1 −1 1] and kept by that along [111].", "In meV per magnetic atom, the energy along [110] less that along [1 −1 0] is made of +0.161 from spin–orbit coupling in second variation with smearing, −0.011 from removing the smearing and −0.047 from the dipolar fields between the atoms (without a sample's shape). Half the change in each element's spin–orbit energy is Mn +0.120, Ge +0.039. That splits what two elements cause together equally between them, and would add up to the first part if second order were exact.", "Orbital moments are means over a site's atoms, projected on orthogonalised (Löwdin) atomic orbitals, in second variation, and positive where parallel to the atom's spin.", "The dipolar part is summed over the spin density of the run without spin–orbit coupling. It leaves out each atom's field on itself, taking an atom to be all the points that lie nearest to it. With touching spheres as the atoms, it would be −0.046 meV per magnetic atom, in place of −0.047.", "In its projected form, r²SCAN sees the spin density only along the direction that is being tested, so a tilt of the spins away from that direction has no exchange field.", "The finest k-mesh has 2,048 points. The directions' energies are summed on it by tetrahedra, which have no smearing but converge more slowly with the k-mesh. The density, the spin and orbital moments and the elements' shares have a Gaussian smearing of 0.1 eV. The PAW data and the cutoff, of 528 eV, are the defaults of the DFT code.", "The remaining notes are on the crystal's structure and ground state.", "In its magnetic order, a distortion shifts atoms by up to 0.02 Å, which is averaged out in the structure that is given."]}, "run_times": {"this_property": ["r²SCAN single point (12 atoms, 256 k-points, spin-polarised): 24 s on 8 vCPUs (Intel Xeon).", "NumPy and SciPy, dipolar sum over the spin density: 7 s on 8 vCPUs (Intel Xeon).", "r²SCAN single point with force-theorem magnetic anisotropy, continued from the converged state (12 atoms, 256 k-points, 2,048-point k-mesh for the non-self-consistent bands, spin-polarised): 8.0 min on 8 vCPUs (Intel Xeon).", "Together these used 68 vCPU-minutes."]}}